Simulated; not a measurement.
{"formula": "Gd5As2O10I", "space_group": "C2/m", "property": "electric field gradients and quadrupole couplings", "method": {"name": "r²SCAN", "program": "dft", "known_error": "In our tests on 74 crystals, none a known magnet or with a U, 83 quadrupole couplings lay typically 10% from the measured ones, but small ones can be far off, and in four salts with nearly degenerate d orbitals Fe's Mössbauer splittings were mostly 1.6 to 3 times too large."}, "notes": ["The gradients are for atoms at rest. Vzz is the tensor's principal value of largest size. A coupling is the size of eQVzz/h, for the isotope's tabulated quadrupole moment Q (Stone, IAEA, INDC(NDS)-0833, 2021). A site's number counts its element's sites in the structure's order.", "Spin–orbit coupling is left out, which can move the gradients at and beside Gd and I. In our tests it moved some heavy elements' by next to nothing, and Bi's in Bi₂Se₃ by over half.", "The gradient at Gd1, Gd2 and Gd3 is less sure than the known error says: in our tests on three metals, Gd's was 0.4 to 1.6 times the measured one.", "The gradients are those of the magnetic state, whose order, uneven filling of the orbitals or slight distortion can give a site a gradient or an asymmetry that the structure's symmetry forbids. Where it makes a site's atoms differ, the largest is given. An NQR line leaves out the hyperfine field of that order, which would split it.", "The remaining notes are on the crystal's structure and ground state.", "The gap in r²SCAN is typically 20 to 30% too narrow, by our tests.", "r²SCAN can choose the wrong magnetic order, or give one to a crystal that really has none."], "caution": "Some of these results are doubtful; see the notes after them.", "structure": {"cell": {"a": 12.246, "b": 5.639, "c": 9.038, "beta": 116.51}, "sites": [["Gd", "2a", 0, 0, 0], ["Gd", "4i", 0.256, 0, 0.8806], ["Gd", "4i", 0.4977, 0, 0.7126], ["As", "4i", 0.2204, 0, 0.3852], ["O", "4i", 0.365, 0, 0.3927], ["O", "8j", 0.1189, 0.2536, 0.9141], ["O", "8j", 0.1438, 0.236, 0.2399], ["I", "2c", 0, 0, 0.5]], "relaxed_in": "r²SCAN", "starting_structure": "a guess, made by putting other elements into another crystal's structure, and relaxing or resizing it with learned potentials"}, "values": {"sites": {"Gd1": {"Vzz_1e21_V_per_m2": -8.8, "asymmetry": 0.48, "isotope": "155Gd", "quadrupole_coupling_size_MHz": 270, "highest_NQR_line_MHz": 140}, "Gd2": {"Vzz_1e21_V_per_m2": 16.0, "asymmetry": 0.17, "isotope": "155Gd", "quadrupole_coupling_size_MHz": 490, "highest_NQR_line_MHz": 246}, "Gd3": {"Vzz_1e21_V_per_m2": -10.4, "asymmetry": 0.88, "isotope": "155Gd", "quadrupole_coupling_size_MHz": 319, "highest_NQR_line_MHz": 179}, "As": {"Vzz_1e21_V_per_m2": -24.9, "asymmetry": 0.24, "isotope": "75As", "quadrupole_coupling_size_MHz": 187, "highest_NQR_line_MHz": 94.4}, "O1": {"Vzz_1e21_V_per_m2": 8.37, "asymmetry": 0.28, "isotope": "17O", "quadrupole_coupling_size_MHz": 5.18, "highest_NQR_line_MHz": 1.53}, "O2": {"Vzz_1e21_V_per_m2": 0.74, "asymmetry": 0.53, "isotope": "17O", "quadrupole_coupling_size_MHz": 0.458, "highest_NQR_line_MHz": 0.131}, "O3": {"Vzz_1e21_V_per_m2": 8.76, "asymmetry": 0.07, "isotope": "17O", "quadrupole_coupling_size_MHz": 5.42, "highest_NQR_line_MHz": 1.63}, "I": {"Vzz_1e21_V_per_m2": 15.3, "asymmetry": 0.04, "Vzz_axis": "at 77° to its shortest bond (to O)", "isotope": "127I", "quadrupole_coupling_size_MHz": 255, "highest_NQR_line_MHz": 76.3}}}, "ground_state": {"method": "r²SCAN", "program": "dft", "energy_above_hull_meV_per_atom": 0, "magnetic_order": "antiferromagnetic"}, "notes_on_the_results": {"notes": ["By Löwdin's projections, I's p orbital along the axis of Vzz holds 1.73 electrons, and the two across it 1.78 each on average. These counts move charge from anions to cations, so they compare only between sites with like neighbours, and to about 0.03 electron. In our tests an imbalance of under 0.2 electron followed the gradient poorly.", "Where the asymmetry is near 1, Vzz's sign and axis say little."]}, "run_times": {"this_property": ["r²SCAN single point with electric field gradients (36 atoms, 80 k-points, spin-polarised): 2.6 min on 16 vCPUs (Intel Xeon).", "r²SCAN single point (36 atoms, 80 k-points, spin-polarised): 3.7 min on 16 vCPUs (Intel Xeon).", "Together these used 1.7 vCPU-hours."]}}